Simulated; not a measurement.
{"formula": "Sr2V2O7", "space_group": "C2/m", "property": "Seebeck coefficient against doping and temperature", "of": {"carriers": "holes"}, "method": {"name": "Boltzmann equation at a constant relaxation time, on HSE06's bands with spin–orbit coupling, as our own script fitted them to its levels and r²SCAN's", "program": "The DFT code and BoltzTraP2 26.3.1", "known_error": "In our only tests with gaps over 1 eV in r²SCAN, on three oxides and TiCoSb, whose gaps reach 2.2 eV, it fell short of all 14 measured coefficients, typically by a third."}, "notes": ["BoltzTraP2 interpolated the bands from 110 k-points that symmetry leaves distinct, and misses further points near the edges by about 2 meV.", "Each mass is that of one parabolic band with as many holes and the same conductivity or Seebeck coefficient.", "The values without an axis are for grains of all orientations side by side. In so low a symmetry the axes are the conductivity's principal ones, which are found anew at each doping and temperature.", "While one sign of carrier conducts, the coefficient depends on how the relaxation time changes with energy, and not on its length. The second set of values has scattering in proportion to the density of states, which in doped crystals missed measurements by more, nearly always falling short, and sometimes had the wrong sign.", "Doping only moves the Fermi level in the static crystal's bands, which is crude at 10²¹ per cm³. Phonon drag and polarons are left out, and whether the crystal can be so doped or so heated isn't calculated.", "The remaining notes are on the crystal's structure and ground state.", "In our tests on thirteen oxides of pentavalent V, the gap in r²SCAN was from 13% narrower than the measured one to 30% wider, and more often wider."], "caution": "Some of these results are doubtful; see the notes after them.", "structure": {"cell": {"a": 7.604, "b": 9.711, "c": 4.994, "beta": 101.29}, "sites": [["Sr", "4g", 0, 0.3012, 0], ["V", "4i", 0.2186, 0, 0.4168], ["O", "2c", 0, 0, 0.5], ["O", "4i", 0.3717, 0, 0.7096], ["O", "8j", 0.2408, 0.143, 0.2331]], "relaxed_in": "r²SCAN", "starting_structure": "a calculated one from the Alexandria database"}, "values": {"net_doping_per_cm3": [1e+18, 1e+19, 1e+20, 1e+21], "seebeck_coefficient_microvolt_per_K": {"300 K": [664, 466, 273, 115], "600 K": [776, 577, 380, 194], "900 K": [834, 636, 438, 244]}, "seebeck_coefficient_with_scattering_by_density_of_states_microvolt_per_K": {"300 K": [591, 393, 200, 34], "600 K": [694, 496, 298, 111], "900 K": [762, 563, 366, 173]}, "seebeck_coefficient_by_axis_microvolt_per_K": {"best conducting": {"300 K": [655, 457, 263, 94], "600 K": [754, 556, 358, 198], "900 K": [835, 637, 439, 244]}, "second": {"300 K": [673, 475, 282, 124], "600 K": [781, 583, 386, 171], "900 K": [813, 614, 416, 223]}, "third": {"300 K": [674, 477, 288, 159], "600 K": [818, 620, 423, 238], "900 K": [874, 676, 478, 283]}}, "conductivity_over_relaxation_time_1e18_per_ohm_m_s": {"300 K": [0.0078, 0.078, 0.76, 6.1], "600 K": [0.0046, 0.045, 0.45, 3.9], "900 K": [0.0029, 0.029, 0.28, 2.6]}, "conductivity_over_relaxation_time_by_axis_1e18_per_ohm_m_s": {"best conducting": {"300 K": [0.012, 0.12, 1.1, 8.2], "600 K": [0.0059, 0.059, 0.57, 4.7], "900 K": [0.0035, 0.035, 0.35, 3.2]}, "second": {"300 K": [0.0088, 0.088, 0.87, 7.4], "600 K": [0.0055, 0.055, 0.54, 4.7], "900 K": [0.0033, 0.033, 0.33, 2.9]}, "third": {"300 K": [0.0031, 0.031, 0.3, 2.6], "600 K": [0.0023, 0.023, 0.23, 2.1], "900 K": [0.0018, 0.018, 0.17, 1.7]}}, "fermi_level_below_the_valence_band_top_eV": {"300 K": [-0.14, -0.08, -0.01, 0.07], "600 K": [-0.35, -0.23, -0.11, 0.02], "900 K": [-0.6, -0.42, -0.24, -0.05]}, "conductivity_mass_in_electron_masses": {"300 K": [3.6, 3.6, 3.7, 4.6], "600 K": [6.2, 6.2, 6.3, 7.3], "900 K": [9.9, 9.9, 10, 11]}, "seebeck_mass_in_electron_masses": {"300 K": [3.8, 3.8, 3.8, 4.3], "600 K": [4.4, 4.4, 4.5, 4.6], "900 K": [4.7, 4.7, 4.7, 4.7]}, "highest_power_factor_over_relaxation_time_1e10_W_per_m_K2_s": {"300 K": 8.4, "600 K": 15, "900 K": 15}, "doping_at_that_power_factor_per_cm3": {"300 K": 6e+20, "600 K": 1e+21, "900 K": 1e+21}, "seebeck_coefficient_at_that_power_factor_microvolt_per_K": {"300 K": 141, "600 K": 194, "900 K": 244}, "gap_of_these_bands_eV": 4.9}, "ground_state": {"method": "r²SCAN", "program": "dft", "energy_above_hull_meV_per_atom": 26, "magnetic_order": "none"}, "notes_on_the_results": {"notes": ["The bands are r²SCAN's, corrected by a fit to HSE06's own levels at 52 k-points. Near the edges the fit misses a point that is left out of it by about 6 meV, on average.", "The bands have a gap of 4.90 eV, against a gap of 3.71 eV in r²SCAN with spin–orbit coupling.", "Within 0.3 eV of their top, the valence bands have maxima at the zone-boundary point k = (0, 0, 0.5) (one valley), at Γ (one valley, 0.10 eV lower), at the zone-boundary point k = (0, 1, 0.5) (one valley, 0.18 eV lower), at a point near k = (0.12, 0.02, 0.21) (2 valleys, 0.18 eV lower) and further off at other points. Here k is in the reciprocal axes of the conventional cell. Valleys with a barrier of under 15 meV between them count as one.", "The highest power factor is sought among the dopings of 10¹⁷ to 10²¹ per cm³ that give the coefficient the carriers' own sign, and leave the Fermi level within 0.5 eV of the gap. At 600 and 900 K it is still rising at one of those limits.", "The remaining notes are on the crystal's structure and ground state.", "The crystal lies 26 meV per atom above another structure of this formula, in space group P4_1."]}, "run_times": {"this_property": ["r²SCAN+SOC single point with band energies, 4 runs (11 atoms, 48 k-points): from 7 s (bands at 11 k-points) to 18 s (bands at 74 k-points) on 16 vCPUs (AMD EPYC), summing to 49 s.", "Gaussian-process model of a hybrid's correction to the bands, 3 runs: 1 to 2 s each on 4 vCPUs (AMD EPYC), summing to 5 s.", "HSE06+SOC single point with band energies, 2 runs (11 atoms, 24 k-points, light settings): 68 s (bands at 18 k-points) and 77 s (bands at 23 k-points) on 16 vCPUs (AMD EPYC).", "BoltzTraP2, band interpolation and Boltzmann transport (11 atoms, 12 bands, 110 irreducible k-points): 6 s on 4 vCPUs (AMD EPYC).", "BoltzTraP2, band interpolation and search for valleys (11 atoms, 12 bands, 110 irreducible k-points): 2 s on 4 vCPUs (AMD EPYC).", "Together these used 53 vCPU-minutes."]}}